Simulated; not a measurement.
{"property": "energy of a planar fault", "host": "InN", "host_structure": "wurtzite", "fault": "inversion domain boundary of the type IDB* on (1 0 -1 0)", "condition": "+3% of normal strain", "series": ["The inversion domain boundary of the type IDB* on (1 0 -1 0) in wurtzite InN, by normal strain"], "definition": "The energy is the excess over the perfect crystal, for each unit of the fault's area. The two elements change places across the boundary, and one side is shifted by c/2, so that as built no like atoms bond. The strain lies along the normal, with the plane's lattice held, and the crystal free to shear. Every functional's energy is at r²SCAN's constant normal stress, and counts the work done against that, which is most of the strain's effect, so their agreement on it says little.", "method": "r²SCAN, with plane waves and PAW, in a periodic cell of 80 atoms with no vacuum, and two boundaries in its 63 Å. Its structure was searched for in the unstrained neutral crystal. The learned potential PET-MAD relaxed 4 shaken starts, and 4 in cells doubled in the plane. r²SCAN relaxed the ideal structure, the potential's lowest and a shake of the best, with the atoms and the cell's third vector free. No atom was added or removed. The best was then shaken and relaxed again with the normal strain, so a quite different form that this favours would be missed. The plane waves faded out smoothly about a cutoff of 510 eV, with Gaussian smearing of 0.01 eV, and energies are taken to zero width. It was relaxed on 8×5×1 k-points, and its energy is on 13×8×1. The DFT code's search for lower electronic states ran on each final structure, and included magnetic ones. HSE06, PBEsol and LDA repeated it as single points on r²SCAN's structures, at 480, 480 and 480 eV. The structures were scaled by 0.998 for PBEsol and 0.988 for LDA, which brings the pure host to that functional's own volume. HSE06 took the coarser mesh, and its energies add r²SCAN's change from that to the finer one. TASK gave band edges alone. There is no spin–orbit coupling, and no vibration or temperature. Neighbours are listed out to 2.64 Å, or to 1.22 times the nearest one's distance if that is more.", "known_errors": "Boundaries of this sort haven't been checked against measurements. Cells half as long again moved 14 faults' energies by 1.2 mJ/m² (0.5%) on average, and at most by 9 (2.5%). A search with about three times the starts changed none of 19 boundaries drawn at random. The effect of strain or of carriers hasn't been checked against measurements.", "fault_energy_mJ_per_m2": {"r2SCAN": 169, "HSE06": 157, "PBEsol": 166, "LDA": 186}, "agreement": "The methods agree on the sign. They span 29, or 17% of their mean size.", "band_edges": {"about": "These are one-electron levels of the repeated cell, with no exciton. Each shift is from the perfect crystal's edge, aligned by the atoms' potentials midway between faults, and a narrowing over the gap means that the bands overlap. r²SCAN looked for the edges at the crystal's valleys and along lines of the plane's zone, and the other functionals took its best k-points, which are in the cell's first two reciprocal vectors. A share is a level's within 4 Å of a fault's middle, where 20% of the atoms lie. A level that the fault binds weakly or repels depends on the faults' spacing. A shift away from the gap comes from the repetition, and a lone fault has none. Against 12 measured falls of an exciton's energy at stacking faults, HSE06's narrowing had a median error of 23% (0.03 eV). It was within 15% for six of seven faults in 4H-SiC and 78% too large for the (4,1) fault, and 31 to 52% too small in GaN, ZnO and GaAs. Other boundaries' levels weren't checked. Cells half as long again moved five narrowings by 0.02 eV (14%) on average, and more than doubled 3C-SiC's, which is polar.", "HSE06": {"perfect_gap_eV": 0.519, "narrowing_eV": -0.01, "last_filled_level": {"shift_eV": 0.002, "share_near_a_fault": 0.19, "k_in_the_plane": [0.0, 0.0]}, "first_empty_level": {"shift_eV": 0.012, "share_near_a_fault": 0.19, "k_in_the_plane": [0.0, 0.0]}}, "TASK": {"perfect_gap_eV": 0.455, "narrowing_eV": -0.011, "last_filled_level": {"shift_eV": 0.003, "share_near_a_fault": 0.2, "k_in_the_plane": [0.0, 0.0]}, "first_empty_level": {"shift_eV": 0.014, "share_near_a_fault": 0.19, "k_in_the_plane": [0.0, 0.0]}}, "agreement_on_the_narrowing": "A method is within 0.01 of zero, so the sign is unsure. They span 0.001, or 10% of their mean size."}, "at_the_fault_r2SCAN": {"energy_for_each_cell_of_the_plane_meV": 214.5, "area_of_that_cell_ang2": 20.3, "on_the_coarser_mesh_mJ_per_m2": 169, "expansion_along_the_normal_ang": 0.063, "nearest_inequivalent_atoms": [{"element": "N", "height_ang": -5.32, "neighbours_ang": "2 In at 2.181, 2 In at 2.190", "bader_charge_e": -1.54}, {"element": "In", "height_ang": -5.31, "neighbours_ang": "2 N at 2.182, 2 N at 2.190", "bader_charge_e": 1.54}, {"element": "In", "height_ang": -4.25, "neighbours_ang": "3 N at 2.182, 1 N at 2.196", "bader_charge_e": 1.54}, {"element": "N", "height_ang": -4.23, "neighbours_ang": "3 In at 2.183, 1 In at 2.198", "bader_charge_e": -1.54}, {"element": "N", "height_ang": -2.16, "neighbours_ang": "2 In at 2.169, 1 In at 2.183, 1 In at 2.196", "bader_charge_e": -1.54}, {"element": "In", "height_ang": -2.14, "neighbours_ang": "2 N at 2.165, 1 N at 2.183, 1 N at 2.198", "bader_charge_e": 1.55}, {"element": "In", "height_ang": -1.11, "neighbours_ang": "2 N at 2.169, 1 N at 2.194, 1 N at 2.217", "bader_charge_e": 1.54}, {"element": "N", "height_ang": -1.09, "neighbours_ang": "2 In at 2.165, 1 In at 2.194, 1 In at 2.217", "bader_charge_e": -1.55}]}, "perfect_crystal_r2SCAN": {"space_group": "P6_3mc (186)", "unstrained_cell_to_which_the_indices_refer": {"a_ang": 3.548, "b_ang": 3.548, "c_ang": 5.722, "alpha": 90.0, "beta": 90.0, "gamma": 120.0}, "bulk_modulus_at_fixed_shape_and_sites_GPa": 140, "unstrained_gap_eV": 0.08, "stress_xx_yy_zz_GPa_tension_positive": [2.9, 2.5, 6.5], "atoms": [{"element": "N", "neighbours_ang": "2 In at 2.183, 2 In at 2.189", "bader_charge_e": -1.54}, {"element": "In", "neighbours_ang": "2 N at 2.183, 2 N at 2.189", "bader_charge_e": 1.54}]}, "structure_r2SCAN": {"space_group": "Pbam (55)", "cell_ang": [[3.548, 0.0, 0.0], [0.0, 5.722, 0.0], [0.0, 0.0, 63.414]], "atoms_ang": ["In 0.000 0.016 0.987", "N 0.000 3.550 0.978", "In 1.774 2.877 2.058", "N 1.774 0.689 2.067", "In 1.774 0.016 4.151", "N 1.774 3.550 4.142", "In 0.000 2.877 5.222", "N 0.000 0.689 5.231", "In 0.000 0.016 7.316", "N 0.000 3.550 7.307", "In 1.774 2.876 8.385", "N 1.774 0.689 8.396", "In 1.774 0.017 10.482", "N 1.774 3.551 10.471", "In 0.000 2.873 11.544", "N 0.000 0.688 11.560", "In 0.000 0.018 13.654", "N 0.000 3.557 13.631", "In 1.774 2.894 14.688", "N 1.774 0.678 14.705", "N 1.774 2.885 16.883", "In 1.774 0.668 16.899", "N 0.000 0.006 17.957", "In 0.000 3.545 17.933", "N 0.000 2.875 20.027", "In 0.000 0.690 20.043", "N 1.774 0.012 21.117", "In 1.774 3.546 21.105", "N 1.774 2.874 23.192", "In 1.774 0.686 23.202", "N 0.000 0.013 24.281", "In 0.000 3.547 24.271", "N 0.000 2.874 26.356", "In 0.000 0.686 26.365", "N 1.774 0.013 27.445", "In 1.774 3.547 27.436", "N 1.774 2.874 29.520", "In 1.774 0.686 29.530", "N 0.000 0.013 30.610", "In 0.000 3.547 30.600", "N 0.000 2.874 32.685", "In 0.000 0.686 32.694", "N 1.774 0.013 33.774", "In 1.774 3.547 33.765", "N 1.774 2.874 35.849", "In 1.774 0.686 35.859", "N 0.000 0.013 36.938", "In 0.000 3.547 36.929", "N 0.000 2.874 39.014", "In 0.000 0.686 39.023", "N 1.774 0.013 40.103", "In 1.774 3.547 40.092", "N 1.774 2.873 42.178", "In 1.774 0.685 42.189", "N 0.000 0.014 43.268", "In 0.000 3.551 43.251", "N 0.000 2.867 45.338", "In 0.000 0.684 45.361", "N 1.774 0.024 46.412", "In 1.774 3.530 46.395", "In 1.774 0.033 48.606", "N 1.774 3.539 48.590", "In 0.000 2.879 49.640", "N 0.000 0.696 49.664", "In 0.000 0.012 51.750", "N 0.000 3.549 51.734", "In 1.774 2.878 52.812", "N 1.774 0.690 52.824", "In 1.774 0.015 54.909", "N 1.774 3.550 54.899", "In 0.000 2.877 55.978", "N 0.000 0.689 55.988", "In 0.000 0.016 58.073", "N 0.000 3.550 58.063", "In 1.774 2.877 59.143", "N 1.774 0.689 59.152", "In 1.774 0.016 61.237", "N 1.774 3.550 61.228", "In 0.000 2.877 62.307", "N 0.000 0.689 62.317"]}, "run_times": ["r²SCAN relaxation of the perfect crystal, in the DFT code (4 atoms): 14 s on 8 vCPUs (AMD EPYC).", "a search of a boundary's structures on the learned potential PET-MAD (80 atoms): 66 s on 16 vCPUs (AMD EPYC).", "r²SCAN relaxation of a fault, with single points of it and of the perfect crystal, in the DFT code, in which at least one calculation stopped for want of memory (80 atoms): 1,197 s on 16 vCPUs (AMD EPYC).", "r²SCAN relaxation of a fault under its strain or carriers, with single points of it and of the perfect crystal, in the DFT code, in which at least one calculation stopped for want of memory (80 atoms): 1,187 s on 16 vCPUs (AMD EPYC).", "HSE06 single points on r²SCAN's structures, in the DFT code (80 atoms): 1,377 s on 32 vCPUs (Intel Xeon).", "PBEsol search for the perfect crystal's volume, in the DFT code (4 atoms): 5 s on 8 vCPUs (AMD EPYC).", "PBEsol single points on r²SCAN's structures, in the DFT code (80 atoms): 67 s on 32 vCPUs (AMD EPYC).", "PBEsol single points on r²SCAN's structures, in the DFT code (80 atoms): 266 s on 16 vCPUs (AMD EPYC).", "LDA search for the perfect crystal's volume, in the DFT code (4 atoms): 6 s on 8 vCPUs (AMD EPYC).", "LDA single points on r²SCAN's structures, in the DFT code (80 atoms): 59 s on 32 vCPUs (AMD EPYC).", "LDA single points on r²SCAN's structures, in the DFT code (80 atoms): 259 s on 16 vCPUs (Intel Xeon).", "TASK single points on r²SCAN's structures, in the DFT code (80 atoms): 268 s on 32 vCPUs (AMD EPYC).", "TASK single points on r²SCAN's structures, in the DFT code (80 atoms): 312 s on 16 vCPUs (AMD EPYC)."]}